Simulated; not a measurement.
{"material": "amorphous SiO₂/largely crystalline HfO₂ with an oxide layer of 50% Ac and 50% P", "family": "dipole layers between amorphous silica and largely crystalline hafnia", "design": {"dopant": "P", "codopant": "Ac", "share": 50}, "added_cations_1e14_per_cm2": {"Ac": 3.63, "P": 3.63}, "method": "Learned potentials made this structure. NEP89 quenched the two films, and PET-MAD relaxed them, and then, with every mass set to 25 u, melted the middle of the stack at 5000 K, held it at 3200 K for 4.5 ps, cooled it to 1400 K in 9 ps and then to 100 K, and relaxed it. r²SCAN at 500 eV (PAW, Γ point, dipole correction) then relaxed it for up to 12 steps, towards 0.12 eV/Å. Atoms tagged 0 stayed where the potentials put them, and those tagged 2 moved as one body. The undoped stacks' and crystalline oxides' values were calculated beforehand in the DFT code, with the same PAW files. A threshold shift is the vacuum step of a blank, which is the same stack with a layer of HfO₂, less this stack's. In trials with P alone, no chain of bonds joined the silica to the hafnia in 3 of 16 cells. The shift of such a cell is that of two separate faces with the oxide between them, and not of a bonded gate stack.", "check_against_measurements": "This method missed its check: for six elements, differences between mean shifts were 0.32 V off, where 0.25 was allowed and predicting no change gives 0.44. That supports a large change's direction, and not its size. The other quantities are unchecked. No measured shift was compared for Ac. No measured shift was compared for P.", "limits": "There is no silicon channel, gate metal or fixed charge, and the layer was put at the interface by hand. The potentials have no explicit long-range electrostatics. PET-MAD's energies favour large dipoles more than r²SCAN's do, so it probably exaggerates differences between layers. The slab's free faces can set its gap. The melt's height is fixed by an assumed volume for each oxide, which the added thickness mostly repeats.", "note": "This is one small glass. Its step scatters from glass to glass by 0.6 to 1.2 V, depending on the layer, so only the mean of many is a prediction. A state's shares are as the DFT code divides it among the atoms, and another division would give other shares.", "zero_of_the_shifts": "The blank only adds HfO₂ to HfO₂, which should shift nothing, yet its vacuum step lies 0.26 ± 0.05 V from that of the stack with no layer, for an unknown cause. So the zero of these shifts is unsure by about that much, and those from the blank were mostly more negative than the measured ones.", "threshold_shift_of_all_cells_V": {"mean": -0.328, "standard_error": 0.091, "cells": 127, "mean_from_the_stack_with_no_layer": -0.067}, "r2SCAN": {"vacuum_step_hafnia_less_silica_eV": -2.685, "slab_gap_eV": 2.377, "highest_filled_state_shares": {"Si": 0.04, "O": 0.94, "Hf": 0.0, "Ac": 0.02, "P": 0.0}, "lowest_empty_state_shares": {"Si": 0.0, "O": 0.39, "Hf": 0.6, "Ac": 0.0, "P": 0.0}, "threshold_shift_V": 1.418, "largest_force_left_eV_per_angstrom": 0.078, "dopants": {"Ac": {"effective_coordination_number": 5.62, "oxygen_bond_angstrom": 2.496, "share_of_its_oxygens_on_Si": 0.61, "share_of_its_oxygens_on_Hf": 0.22}, "P": {"effective_coordination_number": 3.96, "oxygen_bond_angstrom": 1.539, "share_of_its_oxygens_on_Si": 0.19, "share_of_its_oxygens_on_Hf": 0.56}}, "Si_O_Si_bridges": 38, "oxygens_on_one_Si": 19, "O_O_bonds": 0}, "structure_from_the_learned_potentials": {"cell_angstrom": [10.5, 10.5, 30.0], "elements": "Si O Si O O O O O O Si O O Si O O O Si O O O Si O O O Si O O O O O Si O Si Si Si Si Si Si O O O O O Si Si O O O Si O O Si O Si Si O O Si O Si O O O O Si O O O O O Si O O O O Hf O O O O Hf O O Hf O Hf Hf O O O O O Hf O Hf O Hf O Hf Hf Hf O Hf O Hf O Hf O Hf O O Hf O O Hf O Hf O O O O O O Hf Hf Hf Hf O O O O Hf O O O O O O O O O Hf O O O Ac O O O Ac O O O O O P O O Ac O O P O O O P P Ac", "tags": "110101100111101110000000111110101111000111001001001010011001101110010001122221121222121211112112111212122211222112112211121112211222222211112212111111111111111111111111", "positions_angstrom": [[7.823, 3.827, 11.493], [7.924, 2.594, 12.536], [9.562, 9.841, 6.476], [1.758, 7.666, 9.87], [8.583, 8.67, 5.868], [9.353, 4.02, 10.869], [0.87, 3.096, 12.359], [3.155, 3.699, 8.031], [9.185, 4.072, 5.771], [2.371, 6.37, 10.833], [7.121, 7.694, 13.123], [1.08, 6.427, 14.554], [7.918, 8.257, 9.656], [2.905, 9.26, 7.763], [3.938, 9.231, 10.149], [6.91, 0.247, 12.7], [2.631, 9.158, 9.338], [1.441, 1.63, 7.466], [7.373, 2.01, 5.95], [2.531, 6.176, 7.481], [7.741, 3.559, 6.402], [5.068, 5.57, 7.76], [2.299, 7.861, 5.54], [6.284, 1.317, 8.222], [3.79, 1.054, 14.284], [1.186, 3.061, 9.766], [8.042, 6.952, 10.672], [2.728, 4.353, 13.79], [8.039, 1.365, 10.249], [8.574, 0.166, 7.492], [7.976, 6.616, 12.278], [7.752, 3.458, 8.057], [1.613, 3.23, 13.794], [7.193, 2.357, 9.201], [4.944, 5.498, 17.161], [8.089, 1.065, 11.912], [7.122, 0.737, 6.965], [2.515, 6.272, 5.863], [0.587, 4.054, 7.486], [9.407, 6.415, 13.04], [9.449, 0.39, 12.466], [3.472, 5.674, 9.87], [2.121, 0.061, 5.562], [1.067, 1.28, 5.898], [10.021, 6.84, 14.484], [4.037, 5.784, 5.386], [10.129, 0.573, 5.563], [1.297, 9.99, 9.81], [3.575, 5.255, 8.315], [0.416, 9.106, 6.987], [7.3, 5.13, 12.278], [7.108, 8.424, 6.566], [4.336, 3.937, 17.676], [5.492, 5.781, 6.2], [1.964, 9.177, 6.437], [9.533, 8.627, 9.495], [2.33, 1.83, 14.177], [1.657, 3.068, 8.203], [7.347, 8.009, 8.126], [0.462, 3.884, 10.981], [6.971, 9.289, 10.366], [6.373, 9.893, 6.407], [3.086, 6.826, 12.212], [1.115, 5.381, 11.038], [0.374, 8.731, 10.346], [0.985, 2.749, 5.188], [1.237, 5.369, 5.315], [6.719, 3.468, 10.319], [6.233, 7.219, 5.934], [6.572, 4.59, 5.874], [0.334, 4.105, 5.886], [3.101, 8.325, 14.694], [3.868, 8.584, 17.076], [2.3, 8.236, 22.991], [0.537, 3.302, 24.806], [4.049, 7.122, 23.278], [5.794, 5.716, 22.792], [7.471, 6.86, 21.25], [4.172, 1.418, 21.181], [7.553, 0.496, 24.743], [5.646, 0.001, 20.804], [4.045, 3.306, 24.804], [0.543, 0.494, 24.749], [4.042, 1.871, 23.28], [7.659, 7.935, 17.045], [0.549, 7.119, 23.284], [9.092, 5.803, 20.445], [7.54, 3.305, 24.802], [4.824, 6.398, 18.53], [7.247, 5.825, 19.145], [9.67, 9.872, 18.858], [4.399, 4.099, 20.192], [9.291, 4.455, 24.379], [0.589, 9.697, 21.041], [5.86, 5.728, 20.54], [2.287, 0.459, 22.794], [9.466, 0.324, 20.655], [9.265, 6.086, 15.696], [2.938, 6.27, 14.219], [2.291, 4.454, 24.38], [2.442, 0.451, 20.603], [5.792, 2.987, 22.984], [0.565, 8.409, 19.496], [4.041, 5.746, 24.746], [0.539, 1.869, 23.277], [4.055, 8.554, 24.806], [8.275, 6.052, 17.395], [0.499, 7.016, 21.113], [5.794, 4.456, 24.374], [7.548, 8.555, 24.804], [5.799, 8.239, 22.983], [3.869, 8.264, 19.094], [0.74, 1.732, 20.688], [9.292, 5.715, 22.799], [2.084, 5.735, 20.668], [6.605, 2.691, 18.935], [9.302, 9.707, 24.375], [9.302, 8.237, 22.991], [9.436, 4.62, 18.603], [9.94, 8.464, 14.666], [2.119, 7.068, 19.154], [0.553, 8.552, 24.812], [9.495, 7.183, 18.961], [7.645, 9.396, 18.336], [0.27, 3.256, 19.16], [7.544, 1.871, 23.273], [5.802, 9.704, 24.374], [7.668, 9.887, 20.476], [0.365, 4.565, 20.733], [5.796, 0.462, 22.792], [7.54, 5.748, 24.751], [7.548, 7.122, 23.279], [4.045, 0.496, 24.748], [2.29, 2.983, 22.994], [9.297, 0.462, 22.788], [2.285, 5.711, 22.796], [3.945, 9.425, 20.864], [7.397, 0.267, 17.003], [4.067, 6.753, 20.992], [5.673, 9.378, 19.028], [0.543, 5.744, 24.756], [2.3, 9.705, 24.38], [7.168, 1.709, 21.151], [9.291, 2.989, 22.986], [2.23, 4.251, 19.081], [7.811, 9.567, 14.689], [10.198, 0.95, 15.347], [2.228, 9.638, 19.036], [5.424, 9.134, 15.129], [5.307, 9.052, 11.974], [3.439, 0.082, 15.645], [0.456, 3.36, 14.959], [8.971, 2.217, 19.692], [0.389, 2.457, 17.292], [7.629, 4.105, 20.842], [4.006, 9.116, 15.662], [4.073, 5.907, 15.89], [5.055, 1.914, 14.686], [6.485, 2.482, 16.424], [3.707, 0.105, 13.008], [6.474, 5.106, 16.734], [10.177, 2.362, 15.906], [8.762, 2.907, 16.026], [0.396, 8.504, 11.892], [3.252, 2.029, 18.954], [3.616, 3.492, 19.006], [7.546, 2.768, 20.091], [0.932, 10.086, 13.486]]}, "structure_after_r2SCAN": {"cell_angstrom": [10.5, 10.5, 30.0], "elements": "Si O Si O O O O O O Si O O Si O O O Si O O O Si O O O Si O O O O O Si O Si Si Si Si Si Si O O O O O Si Si O O O Si O O Si O Si Si O O Si O Si O O O O Si O O O O O Si O O O O Hf O O O O Hf O O Hf O Hf Hf O O O O O Hf O Hf O Hf O Hf Hf Hf O Hf O Hf O Hf O Hf O O Hf O O Hf O Hf O O O O O O Hf Hf Hf Hf O O O O Hf O O O O O O O O O Hf O O O Ac O O O Ac O O O O O P O O Ac O O P O O O P P Ac", "tags": "110101100111101110000000111110101111000111001001001010011001101110010001122221121222121211112112111212122211222112112211121112211222222211112212111111111111111111111111", "positions_angstrom": [[7.764, 3.935, 11.39], [7.978, 2.724, 12.437], [9.562, 9.841, 6.476], [1.672, 7.7, 9.754], [8.583, 8.67, 5.868], [9.244, 4.17, 10.67], [0.634, 3.239, 12.271], [3.155, 3.699, 8.031], [9.185, 4.072, 5.771], [2.292, 6.435, 10.723], [7.112, 7.814, 13.046], [0.924, 6.601, 14.568], [7.897, 8.333, 9.633], [2.905, 9.26, 7.763], [3.9, 9.141, 10.106], [6.743, 0.499, 12.585], [2.587, 9.169, 9.315], [1.441, 1.63, 7.466], [7.373, 2.01, 5.95], [2.531, 6.176, 7.481], [7.741, 3.559, 6.402], [5.068, 5.57, 7.76], [2.299, 7.861, 5.54], [6.284, 1.317, 8.222], [3.632, 1.366, 14.0], [1.142, 3.092, 9.748], [7.983, 7.007, 10.598], [2.505, 4.585, 13.637], [8.06, 1.45, 10.179], [8.574, 0.166, 7.492], [7.916, 6.707, 12.197], [7.752, 3.458, 8.057], [1.406, 3.446, 13.669], [7.156, 2.391, 9.174], [4.68, 5.859, 16.95], [8.01, 1.184, 11.825], [7.122, 0.737, 6.965], [2.515, 6.272, 5.863], [0.587, 4.054, 7.486], [9.374, 6.498, 12.904], [9.285, 0.406, 12.418], [3.438, 5.693, 9.857], [2.121, 0.061, 5.562], [1.067, 1.28, 5.898], [9.89, 7.03, 14.343], [4.037, 5.784, 5.386], [10.129, 0.573, 5.563], [1.287, 10.041, 9.796], [3.575, 5.255, 8.315], [0.416, 9.106, 6.987], [7.232, 5.217, 12.21], [7.108, 8.424, 6.566], [4.015, 4.325, 17.45], [5.492, 5.781, 6.2], [1.964, 9.177, 6.437], [9.51, 8.688, 9.444], [2.134, 2.056, 14.048], [1.657, 3.068, 8.203], [7.347, 8.009, 8.126], [0.341, 3.989, 10.856], [6.999, 9.403, 10.344], [6.373, 9.893, 6.407], [2.975, 6.98, 12.077], [1.026, 5.468, 10.916], [0.337, 8.785, 10.301], [0.985, 2.749, 5.188], [1.237, 5.369, 5.315], [6.621, 3.487, 10.279], [6.233, 7.219, 5.934], [6.572, 4.59, 5.874], [0.334, 4.105, 5.886], [2.872, 8.622, 14.46], [3.677, 8.913, 16.814], [1.969, 8.739, 22.657], [0.206, 3.806, 24.472], [3.718, 7.626, 22.944], [5.464, 6.219, 22.458], [7.139, 7.358, 20.935], [3.856, 1.914, 20.855], [7.222, 0.999, 24.409], [5.323, 0.476, 20.483], [3.714, 3.81, 24.47], [0.213, 0.997, 24.415], [3.712, 2.375, 22.945], [7.398, 8.313, 16.746], [0.218, 7.623, 22.95], [8.791, 6.293, 20.145], [7.21, 3.809, 24.468], [4.526, 6.774, 18.302], [6.941, 6.299, 18.878], [9.352, 10.335, 18.562], [3.805, 4.65, 19.961], [8.961, 4.958, 24.045], [0.279, 10.18, 20.715], [5.544, 6.203, 20.226], [1.957, 0.962, 22.46], [9.151, 0.801, 20.318], [9.04, 6.294, 15.509], [2.724, 6.502, 14.036], [1.96, 4.958, 24.045], [2.117, 0.945, 20.253], [5.462, 3.49, 22.65], [0.261, 8.884, 19.176], [3.711, 6.25, 24.411], [0.208, 2.372, 22.943], [3.725, 9.058, 24.472], [7.954, 6.436, 17.093], [0.201, 7.506, 20.798], [5.463, 4.96, 24.039], [7.218, 9.058, 24.47], [5.469, 8.742, 22.648], [3.552, 8.714, 18.802], [0.37, 2.221, 20.449], [8.961, 6.218, 22.464], [1.802, 6.182, 20.316], [6.209, 3.202, 18.666], [8.971, 10.211, 24.041], [8.972, 8.74, 22.656], [9.126, 5.099, 18.36], [9.836, 8.638, 14.545], [1.803, 7.525, 18.839], [0.223, 9.055, 24.477], [9.154, 7.683, 18.688], [7.351, 9.727, 18.102], [-0.07, 3.719, 18.886], [7.214, 2.374, 22.939], [5.471, 10.208, 24.04], [7.353, 10.368, 20.219], [0.081, 5.051, 20.461], [5.466, 0.966, 22.458], [7.209, 6.251, 24.417], [7.218, 7.626, 22.944], [3.715, 0.999, 24.413], [1.959, 3.486, 22.66], [8.967, 0.965, 22.454], [1.955, 6.214, 22.462], [3.593, 9.946, 20.55], [7.066, 0.611, 16.832], [3.754, 7.288, 20.698], [5.384, 9.726, 18.81], [0.212, 6.247, 24.422], [1.97, 10.208, 24.045], [6.808, 2.192, 20.844], [8.96, 3.493, 22.652], [1.81, 4.781, 18.625], [7.763, 9.836, 14.52], [9.994, 1.192, 15.212], [1.923, 10.106, 18.702], [5.257, 9.272, 14.832], [5.247, 9.19, 11.934], [3.41, 0.386, 15.39], [0.273, 3.608, 14.847], [8.604, 2.709, 19.392], [0.095, 2.735, 17.154], [7.278, 4.58, 20.568], [3.856, 9.387, 15.373], [3.856, 6.276, 15.675], [4.823, 2.341, 14.327], [6.225, 2.84, 16.082], [3.529, 0.37, 12.769], [6.196, 5.455, 16.521], [9.943, 2.611, 15.732], [8.536, 3.174, 15.819], [0.38, 8.558, 11.842], [2.753, 2.526, 18.726], [3.163, 3.981, 18.711], [7.184, 3.257, 19.79], [0.875, 10.282, 13.353]]}, "run_times": ["melt and quench of 2 cells with the learned potential PET-MAD, 64 runs (168 atoms): 2,144 to 7,727 s each on 4 vCPUs (AMD EPYC, Intel Xeon).", "r²SCAN relaxation, 127 runs (168 atoms): 392 to 2,006 s each on 16 vCPUs (AMD EPYC, Intel Xeon).", "HSE06 single point, 4 runs (168 atoms): 931 to 1,715 s each on 16 vCPUs (AMD EPYC, Intel Xeon)."]}